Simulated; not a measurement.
{"formula": "SnO2", "space_group": "P4_2/mnm", "property": "the elastic constants, and the bulk, shear and Young's moduli", "method": {"name": "small strains, starting from the crystal as relaxed in BEEF-vdW", "program": "VASP 6.6.1", "run_in": "BEEF-vdW", "as_run": ["VASP strained the relaxed crystal, in BEEF-vdW."], "in_general": "The cell is strained slightly along each independent direction, its atoms are relaxed, and the elastic constants are read from the stresses, in the ground state's own method and magnetic order. The moduli are Hill's means for a dense polycrystal at 0 K. They say how a perfect crystal gives at first, and nothing of when it yields or breaks. Our DFT code, VASP or ABINIT gives the forces and stresses, and our own scripts fit the constants to them. Outside our DFT code they also relax the atoms, and they correct VASP's stress for its cutoff."}, "notes": ["VASP strained the relaxed crystal, in BEEF-vdW."], "structure": {"cell": {"a": 4.838, "c": 3.246}, "sites": [["Sn", "2a", 0, 0, 0], ["O", "4f", 0.3065, 0.3065, 0]], "relaxed_in": "BEEF-vdW", "starting_structure": "a measured one from the Crystallography Open Database"}, "values": {"bulk_modulus_in_GPa": 166, "shear_modulus_in_GPa": 84, "Young's_modulus_in_GPa": 216}, "notes_on_the_results": {"notes": ["Elastic constants in GPa (atoms relaxed under strains of about 1%, x along a and y in the plane of a and b): C₁₁ = 204, C₁₂ = 135, C₁₃ = 121, C₃₃ = 368, C₄₄ = 84.7, C₆₆ = 177.", "A polycrystal, by Hill's mean: bulk modulus 166 GPa, shear modulus 84.0 GPa, Young's modulus 216 GPa, Poisson's ratio 0.28."]}, "run_times": {"this_calculation": ["The learned potential PET-OMat, finite-difference Hessian to precondition DFT's relaxation, 4 runs (6 atoms): 9 s each on 4 vCPUs (AMD EPYC), summing to 36 s.", "VASP, BEEF-vdW relaxation in a fixed cell for the elastic constants, 4 runs (6 atoms, 648 k-points): from 2.0 min (2 steps) to 7.4 min (4 steps) on 16 vCPUs (AMD EPYC), summing to 19 min.", "Together these used 5.1 vCPU-hours."]}}